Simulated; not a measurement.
{"formula": "In3SbS6", "space_group": "P2_1/m", "property": "infrared spectrum", "method": {"name": "r²SCAN+rVV10, from the harmonic vibrations at Γ and the Born charges, with the response to a field in r²SCAN", "program": "dft", "known_error": "In our tests of r²SCAN on 200 measured infrared and Raman lines of 41 crystals, half of the frequencies were within 1.6% and nine in ten within 7%, soft ones worst, but no intensity was compared with a measurement."}, "notes": ["By symmetry, the optical modes are 20Ag + 10Bg, seen in Raman spectra alone; and 9Au + 18Bu, seen in infrared spectra alone.", "Only a few kinds of bond are examined in naming a mode's motion, so it may also stretch others.", "The lines are at their harmonic, transverse frequencies, and a negative one is imaginary. Stability away from Γ wasn't calculated. Intensities are areas, averaged over directions and for a mole of the formula as it's written. A relative one has the largest as 100, and is null where symmetry forbids the line. Brackets give the direction of the field that is absorbed. Only the main shares of the kinetic energy are given.", "The values leave out spin–orbit coupling.", "The remaining notes are on the crystal's structure and ground state.", "The gap in r²SCAN+rVV10 is typically 20 to 30% too narrow, by our tests."], "caution": "Some of these results are doubtful; see the notes after them.", "structure": {"cell": {"a": 10.661, "b": 3.86, "c": 12.474, "beta": 116.49}, "sites": [["In", "2e", 0.0292, 0.25, 0.1329], ["In", "2e", 0.2212, 0.25, 0.7125], ["In", "2e", 0.6216, 0.25, 0.4696], ["Sb", "2e", 0.4109, 0.25, 0.0915], ["S", "2e", 0.0138, 0.25, 0.7531], ["S", "2e", 0.3505, 0.25, 0.3913], ["S", "2e", 0.475, 0.25, 0.7447], ["S", "2e", 0.6463, 0.25, 0.0896], ["S", "2e", 0.8345, 0.25, 0.4341], ["S", "2e", 0.8371, 0.25, 0.9185]], "relaxed_in": "r²SCAN+rVV10", "starting_structure": "a calculated one from the Alexandria database"}, "values": {"infrared_active_lines": 27, "strongest_line_cm-1": null, "as_calculated_for_the_unstable_structure": {"strongest_line_cm-1": 81, "its_intensity_km_per_mol": 1179, "total_intensity_km_per_mol": 5702, "highest_polar_longitudinal_frequency_cm-1": 360, "lines": [{"frequency_cm-1": -21, "symmetry": "Bg", "relative_intensity": null, "raman_active": true, "kinetic_energy": "Sb 84%"}, {"frequency_cm-1": -7, "symmetry": "Au (∥ b)", "relative_intensity": 79, "raman_active": false, "kinetic_energy": "Sb 41%, In 29%, S 29%"}, {"frequency_cm-1": 25, "symmetry": "Bu (⊥ b)", "relative_intensity": 2, "raman_active": false, "kinetic_energy": "In 72%, S 25%"}, {"frequency_cm-1": 43, "symmetry": "Ag", "relative_intensity": null, "raman_active": true, "kinetic_energy": "In 77%, S 15%"}, {"frequency_cm-1": 44, "symmetry": "Au (∥ b)", "relative_intensity": 0, "raman_active": false, "kinetic_energy": "In 48%, Sb 38%"}, {"frequency_cm-1": 48, "symmetry": "Bg", "relative_intensity": null, "raman_active": true, "kinetic_energy": "In 74%, S 16%"}, {"frequency_cm-1": 49, "symmetry": "Bu (⊥ b)", "relative_intensity": 2, "raman_active": false, "kinetic_energy": "In 49%, S 27%, Sb 24%"}, {"frequency_cm-1": 53, "symmetry": "Ag", "relative_intensity": null, "raman_active": true, "kinetic_energy": "In 60%, Sb 22%, S 18%"}, {"frequency_cm-1": 53, "symmetry": "Au (∥ b)", "relative_intensity": 2, "raman_active": false, "kinetic_energy": "In 83%, S 16%"}, {"frequency_cm-1": 57, "symmetry": "Ag", "relative_intensity": null, "raman_active": true, "kinetic_energy": "In 81%, S 17%"}, {"frequency_cm-1": 60, "symmetry": "Bu (⊥ b)", "relative_intensity": 7, "raman_active": false, "kinetic_energy": "In 57%, Sb 23%, S 20%"}, {"frequency_cm-1": 74, "symmetry": "Bg", "relative_intensity": null, "raman_active": true, "kinetic_energy": "In 85%"}, {"frequency_cm-1": 75, "symmetry": "Bg", "relative_intensity": null, "raman_active": true, "kinetic_energy": "In 79%, S 17%"}, {"frequency_cm-1": 81, "symmetry": "Au (∥ b)", "relative_intensity": 100, "raman_active": false, "kinetic_energy": "S 73%, In 27%", "motion": "stretches Sb–S and In–S"}, {"frequency_cm-1": 82, "symmetry": "Ag", "relative_intensity": null, "raman_active": true, "kinetic_energy": "In 64%, Sb 23%"}, {"frequency_cm-1": 83, "symmetry": "Bu (⊥ b)", "relative_intensity": 3, "raman_active": false, "kinetic_energy": "In 66%, S 22%"}, {"frequency_cm-1": 97, "symmetry": "Bu (⊥ b)", "relative_intensity": 9, "raman_active": false, "kinetic_energy": "Sb 36%, S 33%, In 30%"}, {"frequency_cm-1": 110, "symmetry": "Ag", "relative_intensity": null, "raman_active": true, "kinetic_energy": "In 52%, S 43%"}, {"frequency_cm-1": 111, "symmetry": "Ag", "relative_intensity": null, "raman_active": true, "kinetic_energy": "Sb 40%, In 39%, S 21%"}, {"frequency_cm-1": 114, "symmetry": "Bu (⊥ b)", "relative_intensity": 1, "raman_active": false, "kinetic_energy": "In 55%, S 41%"}, {"frequency_cm-1": 127, "symmetry": "Ag", "relative_intensity": null, "raman_active": true, "kinetic_energy": "S 35%, Sb 34%, In 31%"}, {"frequency_cm-1": 133, "symmetry": "Ag", "relative_intensity": null, "raman_active": true, "kinetic_energy": "Sb 46%, In 39%, S 15%"}, {"frequency_cm-1": 154, "symmetry": "Au (∥ b)", "relative_intensity": 1, "raman_active": false, "kinetic_energy": "S 92%", "motion": "stretches In–S"}, {"frequency_cm-1": 164, "symmetry": "Bg", "relative_intensity": null, "raman_active": true, "kinetic_energy": "S 99%", "motion": "stretches In–S"}, {"frequency_cm-1": 165, "symmetry": "Bu (⊥ b)", "relative_intensity": 27, "raman_active": false, "kinetic_energy": "S 67%, Sb 21%"}, {"frequency_cm-1": 177, "symmetry": "Ag", "relative_intensity": null, "raman_active": true, "kinetic_energy": "S 76%, In 24%"}, {"frequency_cm-1": 192, "symmetry": "Bg", "relative_intensity": null, "raman_active": true, "kinetic_energy": "S 97%", "motion": "stretches Sb–S and In–S"}, {"frequency_cm-1": 192, "symmetry": "Bu (⊥ b)", "relative_intensity": 25, "raman_active": false, "kinetic_energy": "S 68%, In 19%"}, {"frequency_cm-1": 204, "symmetry": "Ag", "relative_intensity": null, "raman_active": true, "kinetic_energy": "S 68%, In 32%"}, {"frequency_cm-1": 213, "symmetry": "Bg", "relative_intensity": null, "raman_active": true, "kinetic_energy": "S 96%", "motion": "stretches Sb–S"}, {"frequency_cm-1": 219, "symmetry": "Au (∥ b)", "relative_intensity": 11, "raman_active": false, "kinetic_energy": "S 96%", "motion": "stretches Sb–S"}, {"frequency_cm-1": 219, "symmetry": "Ag", "relative_intensity": null, "raman_active": true, "kinetic_energy": "S 79%, In 18%", "motion": "stretches In–S"}, {"frequency_cm-1": 223, "symmetry": "Bu (⊥ b)", "relative_intensity": 56, "raman_active": false, "kinetic_energy": "S 73%, In 21%", "motion": "stretches In–S"}, {"frequency_cm-1": 228, "symmetry": "Ag", "relative_intensity": null, "raman_active": true, "kinetic_energy": "S 87%", "motion": "stretches In–S"}, {"frequency_cm-1": 233, "symmetry": "Bu (⊥ b)", "relative_intensity": 27, "raman_active": false, "kinetic_energy": "S 82%", "motion": "stretches In–S"}, {"frequency_cm-1": 241, "symmetry": "Au (∥ b)", "relative_intensity": 38, "raman_active": false, "kinetic_energy": "S 78%, In 22%", "motion": "stretches In–S"}, {"frequency_cm-1": 243, "symmetry": "Bu (⊥ b)", "relative_intensity": 15, "raman_active": false, "kinetic_energy": "S 88%", "motion": "stretches In–S"}, {"frequency_cm-1": 247, "symmetry": "Bg", "relative_intensity": null, "raman_active": true, "kinetic_energy": "S 80%, In 20%", "motion": "stretches In–S"}, {"frequency_cm-1": 255, "symmetry": "Bu (⊥ b)", "relative_intensity": 37, "raman_active": false, "kinetic_energy": "S 81%, In 19%", "motion": "stretches In–S"}, {"frequency_cm-1": 260, "symmetry": "Ag", "relative_intensity": null, "raman_active": true, "kinetic_energy": "S 87%"}, {"frequency_cm-1": 262, "symmetry": "Au (∥ b)", "relative_intensity": 12, "raman_active": false, "kinetic_energy": "S 86%", "motion": "stretches In–S"}, {"frequency_cm-1": 263, "symmetry": "Bg", "relative_intensity": null, "raman_active": true, "kinetic_energy": "S 87%", "motion": "stretches In–S"}, {"frequency_cm-1": 265, "symmetry": "Au (∥ b)", "relative_intensity": 1, "raman_active": false, "kinetic_energy": "S 86%", "motion": "stretches In–S"}, {"frequency_cm-1": 267, "symmetry": "Bu (⊥ b)", "relative_intensity": 3, "raman_active": false, "kinetic_energy": "S 77%, In 23%", "motion": "stretches In–S"}, {"frequency_cm-1": 268, "symmetry": "Ag", "relative_intensity": null, "raman_active": true, "kinetic_energy": "S 85%", "motion": "stretches In–S"}, {"frequency_cm-1": 285, "symmetry": "Bg", "relative_intensity": null, "raman_active": true, "kinetic_energy": "S 89%", "motion": "stretches In–S"}, {"frequency_cm-1": 287, "symmetry": "Bu (⊥ b)", "relative_intensity": 5, "raman_active": false, "kinetic_energy": "S 92%", "motion": "stretches In–S"}, {"frequency_cm-1": 289, "symmetry": "Ag", "relative_intensity": null, "raman_active": true, "kinetic_energy": "S 91%", "motion": "stretches In–S"}, {"frequency_cm-1": 290, "symmetry": "Ag", "relative_intensity": null, "raman_active": true, "kinetic_energy": "S 93%"}, {"frequency_cm-1": 295, "symmetry": "Ag", "relative_intensity": null, "raman_active": true, "kinetic_energy": "S 95%", "motion": "stretches Sb–S and In–S"}, {"frequency_cm-1": 296, "symmetry": "Bu (⊥ b)", "relative_intensity": 3, "raman_active": false, "kinetic_energy": "S 89%", "motion": "stretches In–S"}, {"frequency_cm-1": 302, "symmetry": "Bu (⊥ b)", "relative_intensity": 6, "raman_active": false, "kinetic_energy": "S 80%, In 17%", "motion": "stretches In–S"}, {"frequency_cm-1": 307, "symmetry": "Ag", "relative_intensity": null, "raman_active": true, "kinetic_energy": "S 87%", "motion": "stretches In–S"}, {"frequency_cm-1": 312, "symmetry": "Ag", "relative_intensity": null, "raman_active": true, "kinetic_energy": "S 83%, In 16%", "motion": "stretches In–S"}, {"frequency_cm-1": 321, "symmetry": "Bu (⊥ b)", "relative_intensity": 5, "raman_active": false, "kinetic_energy": "S 85%", "motion": "stretches Sb–S"}, {"frequency_cm-1": 352, "symmetry": "Bu (⊥ b)", "relative_intensity": 8, "raman_active": false, "kinetic_energy": "S 92%", "motion": "stretches In–S"}, {"frequency_cm-1": 358, "symmetry": "Ag", "relative_intensity": null, "raman_active": true, "kinetic_energy": "S 90%", "motion": "stretches In–S"}]}}, "ground_state": {"method": "r²SCAN+rVV10", "program": "dft", "energy_above_hull_meV_per_atom": 32, "magnetic_order": "none"}, "notes_on_the_results": {"notes": ["No line or strength counts as a value, since the structure is unstable.", "The Born charges, as means over directions and each element's atoms, are 3.51 for In, 4.85 for Sb and −2.56 for S. A line's dipole needn't follow from the mean Born charges, since their principal values run from 2.40 to 4.51 for In, from 2.98 to 7.37 for Sb and from −4.92 to −1.18 for S.", "An imaginary frequency means that in r²SCAN+rVV10 the crystal would distort along that vibration. Moving the atoms along the vibration at 21i cm⁻¹ would lower the space group to P-1."]}, "run_times": {"this_property": ["r²SCAN+rVV10 finite-difference Γ-point phonons with their ground state (20 atoms, 40 k-points): 4.1 min on 16 vCPUs (AMD EPYC).", "r²SCAN DFPT permittivity and Born charges with their ground state (20 atoms, 40 k-points, further k-points of its own for the field's response): 5.0 min on 4 vCPUs (Intel Xeon 6975P-C).", "Together these used 85 vCPU-minutes."]}}